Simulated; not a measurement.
{"formula": "LaAgAs2", "space_group": "Fmm2", "property": "optical response and colour of a metal", "method": {"name": "r²SCAN", "program": "dft", "known_error": "In our tests on 21 metals, its reflectance near 633 nm missed the measured one by 4 percentage points in the median, but by 19 to 28 in copper, TiN and AuAl₂, and in an earlier test by 38 in VN."}, "notes": ["The spectrum is that of independent particles, without local fields or spin–orbit coupling. The free electrons' damping isn't calculated, but taken as 0.1 eV. The transitions between bands are smeared by 0.1 eV, and their lifetimes, which would smooth peaks and dips, are left out.", "A reflectance is a flat surface's at normal incidence, and the colour is that of its mirror reflection in daylight. They and ε are means over polarisations. The film is free-standing and has that mean ε, and the sunlight is AM1.5G. The sphere is far smaller than the wavelength, and a value for a range is a mean over photon energy.", "r²SCAN puts the filled d bands of Ag too high, so any transitions from them begin too low, in a true metal by some tenths of an eV. r²SCAN misplaces the f levels of La, so the transitions from or to them are unreliable.", "The lowest plasmon is taken as the first energy at which ε₁ rises through zero with an ε₂ under 2, or under 5 if that zero is sharp. The strongest peak of energy loss can lie far higher. Over 8 eV ε₁ often grazes zero, so the plasmon can be many eV wide, and another zero could have counted. Its energy hasn't been tested against measurement."], "structure": {"cell": {"a": 5.824, "b": 21.588, "c": 5.806}, "sites": [["La", "8c", 0, 0.1154, 0], ["Ag", "8b", 0.25, 0.25, 0.2484], ["As", "8c", 0, 0.1648, 0.4997], ["As", "8d", 0.2145, 0, 0.2692]], "relaxed_in": "r²SCAN", "starting_structure": "a guess, made by putting other elements into another crystal's structure, and relaxing or resizing it with learned potentials"}, "values": {"unscreened_plasma_energy_of_free_electrons_eV": 3.0, "least_unscreened_plasma_energy_over_polarisations_eV": 0.69, "polarisation_of_plasmon_and_onset": "along c", "lowest_plasmon_eV": 13.8, "interband_onset_eV": null, "reflectance_percent": {"450 nm": 47, "550 nm": 44, "633 nm": 42, "650 nm": 42}, "permittivity_at_633_nm": {"ε1": 14, "ε2": 12}, "interband_ε2": {"0.5 eV": 3.2, "0.75 eV": 6.8, "1 eV": 11, "1.25 eV": 10, "1.5 eV": 9.2, "2 eV": 12, "3 eV": 17, "5 eV": 9.2}, "colour_CIELAB": {"L*": 72, "a*": 0, "b*": -3, "C*": 3}, "sunlight_absorbed_by_an_opaque_piece_percent": 55, "daylight_through_a_10_nm_film_percent": 28, "width_of_hyperbolic_range_eV": 0.42, "absorption_of_a_small_sphere_in_water_um2_per_um3": {"400 to 700 nm": 9.7, "700 to 1350 nm": 4.7}, "mean_interband_ε2_from_800_to_2500_nm": 8.8}, "ground_state": {"method": "r²SCAN", "program": "dft", "energy_above_hull_meV_per_atom": 14, "magnetic_order": "none"}, "notes_on_the_results": {"notes": ["The free electrons' plasma energy is 3.00 eV (2.0 along a, 0.7 along b and 4.8 along c). The plasmon is given for light polarised along c, where the crystal conducts best. That polarisation's ε₁ first rises through zero at 1.40 eV, but with an ε₂ of 14 that is too damped to count as a plasmon. The lowest zero that is sharp, or has little loss, is the plasmon at 13.80 eV.", "Up to 8 eV, the mean ε₂ of the transitions between bands has local peaks of 12 at 1.1 eV and 19 at 2.7 eV. For light polarised along c, the ε₂ of the transitions between bands is already over 1 at 0.3 eV, the lowest energy that is looked at, so no onset is given. A clear window, in which it stays under 1 just above the plasmon, is looked for only where the plasmon lies under 5 eV.", "At 633 nm, depending on the polarisation, it reflects 46% along a, 39% along b and 41% along c, a contrast of 7 points.", "The absorption of a small sphere of it in water has no strong, clear peak between 0.5 and 5 eV, but rises to 51 μm² per μm³ by 5 eV. The sphere's plasmon needs ε₁ near −3.5 and a small ε₂.", "From 0.3 eV, the lowest energy that is looked at, to 0.72 eV the crystal is hyperbolic: ε₁ is negative for one polarisation and positive for another, and in both larger in size than ε₂. The loss matters least at 0.40 eV, where ε is −3.5 + 6.4i along a, 16 + 1.5i along b and −107 + 37i along c. Its upper end is set by the negative ε₁, and just beyond it ε is −19 + 19i along c.", "The remaining notes are on the crystal's structure and ground state.", "The crystal lies 14 meV per atom above another structure of this formula, one from the Materials Project in space group Pbcm."]}, "run_times": {"this_property": ["r²SCAN single point with independent-particle optics (8 atoms, 324 k-points, 162-point k-mesh for the optics, 137 bands, k·p interpolation between the k-points): 5.2 min on 4 vCPUs (Intel Xeon)."]}}